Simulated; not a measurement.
{"formula": "Au2GeBi2", "space_group": "P-1", "property": "electric field gradients and quadrupole couplings", "method": {"name": "r²SCAN", "program": "dft", "known_error": "These runs use's own PAW data, which differ from the ground state's."}, "notes": ["Spin–orbit coupling is left out, which can move the gradients at and beside Au and Bi. In our tests it moved some heavy elements' by next to nothing, and Bi's in Bi₂Se₃ by over half."], "caution": "Some of these results are doubtful; see the notes after them.", "values": {"sites": {"Au1": {"Vzz_1e21_V_per_m2": 14.9, "asymmetry": 0.49, "isotope": "197Au", "quadrupole_coupling_size_MHz": 197, "highest_NQR_line_MHz": 102}, "Au2": {"Vzz_1e21_V_per_m2": 13.1, "asymmetry": 0.62, "isotope": "197Au", "quadrupole_coupling_size_MHz": 174, "highest_NQR_line_MHz": 92.2}, "Ge": {"Vzz_1e21_V_per_m2": 3.66, "asymmetry": 0.93, "isotope": "73Ge", "quadrupole_coupling_size_MHz": 17.3, "highest_NQR_line_MHz": 2.68}, "Bi1": {"Vzz_1e21_V_per_m2": 10.4, "asymmetry": 0.41, "Vzz_axis": "at 74° to its shortest bond (to Au)", "isotope": "209Bi", "quadrupole_coupling_size_MHz": 106, "highest_NQR_line_MHz": 17.4}, "Bi2": {"Vzz_1e21_V_per_m2": -10.9, "asymmetry": 0.59, "Vzz_axis": "at 78° to its shortest bond (to Au)", "isotope": "209Bi", "quadrupole_coupling_size_MHz": 111, "highest_NQR_line_MHz": 18.0}}}, "structure": {"cell": {"a": 4.241, "b": 6.841, "c": 9.344, "alpha": 80.66, "beta": 73.48, "gamma": 71.18}, "sites": [["Au", "2i", 0.1624, 0.2733, 0.0283], ["Au", "2i", 0.2486, 0.1087, 0.6207], ["Ge", "2i", 0.2927, 0.9453, 0.8811], ["Bi", "2i", 0.2165, 0.6974, 0.5762], ["Bi", "2i", 0.278, 0.5762, 0.1986]], "relaxed_in": "r²SCAN", "starting_structure": "a calculated one from the Alexandria database"}, "ground_state": {"method": "r²SCAN", "program": "dft", "energy_above_hull_meV_per_atom": 101, "magnetic_order": "none"}, "notes_on_the_results": {"notes": ["The gradients are for atoms at rest. Vzz is the tensor's principal value of largest size. A coupling is the size of eQVzz/h, for the isotope's tabulated quadrupole moment Q (Stone, IAEA, INDC(NDS)-0833, 2021, and for Bi arXiv:2503.19488). A site's number counts its element's sites in the structure's order.", "By Löwdin's projections in the DFT code, Bi1's p orbital along the axis of Vzz holds 1.01 electrons, and the two across it 1.09 each on average; Bi2's p orbital along the axis of Vzz holds 1.06 electrons, and the two across it 1.03 each on average. These counts move charge from anions to cations, so they compare only between sites with like neighbours, and to about 0.03 electron. In our tests an imbalance of under 0.2 electron followed the gradient poorly.", "The gradient at Au1 and Au2 is less sure than the known error says. Those of linear gold(I) were 11 to 38% too small, and those of square-planar gold(III) up to 1.9 mm/s off, most of all where the measured one is near zero.", "At Au1, Au2 and Ge, a coarser mesh of k-points may change the gradient by up to a quarter, or by 0.04 × 10²¹ V/m² where it is small.", "Where the asymmetry is near 1, Vzz's sign and axis say little."]}, "run_times": {"this_property": ["r²SCAN single point with electric field gradients (10 atoms, 1,824 k-points): 4.9 min on 16 vCPUs (Intel Xeon).", "r²SCAN single point with electric field gradients on a coarser k-mesh as a check (10 atoms, 780 k-points): 1.9 min on 16 vCPUs (Intel Xeon).", "r²SCAN single point (10 atoms, 420 k-points): 44 s on 16 vCPUs (Intel Xeon).", "Together these used 2.0 vCPU-hours."]}}